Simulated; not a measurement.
{"formula": "NaCr(CO3)2", "space_group": "R-3", "property": "relaxed structure and formation energy", "method": {"name": "r²SCAN+U (U = 1 eV on Cr)", "program": "dft", "known_error": "On oxides and halides with a U in our tests, it missed measured formation enthalpies by 0.03 eV per atom and volumes by 1% on average. Its competing phases and elements may have used any of our builds. Put on one zero, their energies agreed within 0.13 meV per atom in nine of ten, but about one magnetic run in fifty ended in another state."}, "notes": ["A learned potential took the relaxation's first steps, and DFT finished it. No distortion of lower symmetry was looked for, except any that an order of spins or orbitals brings, so the crystal may be unstable against one.", "The hull is built from a list of measured and predicted phases of these elements, in the same method. Most of those were relaxed by a learned potential and then loosely by DFT, which in a few left the potential's cell as it was.", "The energies of the metals with a U, and of O₂, F₂ and Cl₂, each have a shift that is fitted to measured formation enthalpies.", "The formation energy is relative to bcc Na, Cr's fitted energy, graphite and O₂'s fitted energy.", "Our list of phases has no other structure of this formula, so none was compared.", "In our tests on oxides, the gap in r²SCAN with a U missed measured ones by 0.5 eV on average, and was about as often too wide as too narrow.", "r²SCAN+U can choose the wrong magnetic order, or give one to a crystal that really has none."], "caution": "Some of these results are doubtful; see the notes after them.", "structure": {"cell": {"a": 4.706, "c": 15.88}, "sites": [["Na", "3a", 0, 0, 0], ["Cr", "3b", 0, 0, 0.5], ["C", "6c", 0, 0, 0.2373], ["O", "18f", 0.034, 0.2881, 0.2389]], "relaxed_in": "r²SCAN+U (U = 1 eV on Cr)", "before_relaxation": {"source": "a calculated one, made by putting other elements into a structure from the Materials Project or the Crystallography Open Database and relaxing it with the learned potential PET-OMat", "space_group": "R-3", "cell": {"a": 4.781, "c": 16.266}, "sites": [["Na", "3a", 0, 0, 0], ["Cr", "3b", 0, 0, 0.5], ["C", "6c", 0, 0, 0.2367], ["O", "18f", 0.0348, 0.2869, 0.2384]]}}, "values": {"formation_energy_eV_per_atom": -1.92, "energy_above_hull_meV_per_atom": 0, "band_gap_eV": 3.33, "gap_is_direct": false, "least_direct_gap_eV": 3.39, "density_g_per_cm3": 3.19, "volume_Å3_per_atom": 10.15, "magnetic_order": "ferromagnetic", "kind_of_order_is_decided_in_this_method": false, "net_moment_μB_per_formula_unit": 3.0, "dimensions_of_bonding": 3, "is_polar": false, "nearest_neighbours_Å": {"C–O": 1.28, "Cr–O": 1.99, "Na–O": 2.38}, "neighbours": {"Na": "6 O at 2.38 Å [NaO₆ octahedron, angles 84 to 96°]", "Cr": "6 O at 1.99 Å [CrO₆ octahedron]", "C": "3 O at 1.28 Å", "O": "1 C at 1.28 Å, 1 Cr at 1.99 Å (C–O–Cr 126°) and 1 Na at 2.38 Å"}, "shortest_distances_of_other_pairs_Å": {"Na–Cr": 3.79}, "lowest_mixture_of_other_formulas": [{"formula": "Na2C2O5", "space_group": "P-1", "share_of_atoms": 0.45, "formation_energy_eV_per_atom": -1.802, "structure_is_from": "our own calculations"}, {"formula": "CO2", "space_group": "Pa-3", "share_of_atoms": 0.3, "formation_energy_eV_per_atom": -1.463, "structure_is_from": "the Materials Project"}, {"formula": "Cr2O3", "space_group": "R-3c", "share_of_atoms": 0.25, "formation_energy_eV_per_atom": -2.375, "structure_is_from": "the Materials Project"}], "energy_above_that_mixture_meV_per_atom": -76}, "notes_on_the_results": {"notes": ["Through its 6 O, Na shares corners with 6 Cr and 6 C. Through its 6 O, Cr shares corners with 6 Na and 6 C. Through its 3 O, C shares corners with 3 Na and 3 Cr.", "The relaxed crystal is itself among the listed phases, one from Alexandria.", "The magnetic order is undecided, since the lowest states are too close to rank with confidence.", "The gap depends on the order: in r²SCAN+U and on the same k-points, another state, with opposed spins and no net moment, has a gap that is 0.07 eV wider.", "Occupations of the d shells' natural orbitals, out of 1 for each spin, with U = 1 eV on Cr: Cr, majority 0.98 × 3, 0.29 × 2 and minority 0.22 × 2, 0.08, 0.07 × 2.", "The band gap is indirect, from a point near k = (0.47, −0.15, 0.7) to the zone-boundary point k = (0, 0.5, 1). Both edges of the gap belong to the majority spin. The least direct gap within one spin lies at the zone-boundary point k = (0.5, 0, 0.5). Here k is in the reciprocal axes of the conventional cell."]}, "run_times": {"relaxation_and_ground_state": ["r²SCAN+U single point, 6 runs (spin-polarised): from 5 s (10 atoms, 108 k-points, light settings) to 10 s (10 atoms, 256 k-points, light settings) on 4 vCPUs (AMD EPYC), summing to 45 s.", "r²SCAN+U single point, 7 runs (spin-polarised): from 5 s (10 atoms, 8×8×8 k-mesh) to 42 s (40 atoms, 128 k-points) on 16 vCPUs (AMD EPYC), summing to 96 s.", "r²SCAN+U relaxation (10 atoms, 100 k-points, spin-polarised, 7 steps): 13 s on 16 vCPUs (AMD EPYC).", "r²SCAN+U single point (10 atoms, 100 k-points, light settings): 4 s on 4 vCPUs (AMD EPYC).", "r²SCAN+U single point with band energies, 3 runs (10 atoms, 8×8×8 k-mesh, spin-polarised): from 9 s (bands at 94 k-points) to 12 s (bands at 139 k-points) on 16 vCPUs (AMD EPYC), summing to 31 s.", "Together these used 41 vCPU-minutes."]}}